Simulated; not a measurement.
{"fragment": "CH3CH2CH2CH3", "formula": "C4H10", "face": "Rh(100)", "about": "Part of a network of reactions for the thermal atomic layer deposition of Rh on itself. The slab was cut from the crystal at rev-vdW-DF2's lattice (a = 3.811 Å), and is 7.6 Å thick, with its lowest 60% of atoms held. In rev-vdW-DF2 its surface energy is 14% above that of the lowest face that was tried, (111). In rev-vdW-DF2's tests of this slab with Cl, CO and an adatom, a finer k-mesh than the energies' moved an energy of adsorption by up to 0.01 eV (0.6%), a wider cell (where the site was the same) by 0.007 eV (0.4%), and more held layers by 0.02 eV (1.1%), where the percentages are of those energies' mean size.", "method": "Plane-wave PAW DFT. rev-vdW-DF2 made the structures and vibrations, from starts that learned potentials proposed, and r²SCAN+rVV10, optB88-vdW and RPBE are single points on those structures. optB88-vdW is close kin to rev-vdW-DF2, so their agreement shows little, and RPBE has no dispersion, so it binds large fragments too weakly. A star marks what is adsorbed. Each fragment is alone in its cell on a clean face, where a film that grows is crowded and rough. Energies are electronic, with no zero-point energy unless they say so. The slab is Rh80, with its lowest 48 atoms held, in a cell of 1.16 nm² by 25 Å, with a dipole correction. Its k-mesh is 2×2 shifted for structures and 3×3 for energies, which are extrapolated from a Gaussian smearing of 0.2 eV. Each energy had a search for lower electronic states. rev-vdW-DF2's also tested for a magnet, and the other methods have spin only where it found one. Free molecules and solids were relaxed in rev-vdW-DF2 too, in cells and meshes of their own, and each method has one cutoff for them and the slab. Atoms count as bonded within 1.22 times the sum of their covalent radii plus 0.1 Å, and hollows of different stacking aren't told apart. Wavenumbers are with the slab held still, so by the reduced mass the stretch of a bond to one of its atoms is too low, by up to about half where that atom is much the lighter.", "search": "The learned potential PET-MAD relaxed 112 starts, which were made by docking it at random sites. It then tried 64 changes to the lowest. Another learned potential relaxed 144 more starts. DFT relaxed 5 of the proposed structures.", "known_errors": ["Against 9 binding energies of H, O and small molecules on Ru, Rh and Ir, derived from measurements, the mean absolute error was 0.33 eV (29% of the mean size) in rev-vdW-DF2, 0.49 (43%) in r²SCAN+rVV10, 0.33 (29%) in optB88-vdW and 0.29 (25%) in RPBE. In rev-vdW-DF2, all of them were too strong. RPBE's error is mostly that of NH₃ and two alkanes, which it binds too weakly or not at all. In rev-vdW-DF2, 7 differences between them of over 0.2 eV (0.61 on average) were 25% off, and 100% had the right sign. So rev-vdW-DF2 missed our pass mark (0.2 eV and 25%, with differences under 50% off and 85% right in sign). Trends between faces are barely tested. No measured case had a halogen, a precursor or a large ligand, or was on Mo or a compound.", "A random 75 early fragments were searched again, about three times as hard and from another seed. In rev-vdW-DF2 that found a state over 0.1 eV lower (3% of a mean formation energy) in 6 of them, by at most 0.8 eV. The larger ones among them had had about 50 to 65 starts on PET-MAD, where later ones have 112."], "adsorption_energy_eV": {"reaction": "CH3CH2CH2CH3(g) → CH3CH2CH2CH3*", "rev-vdW-DF2": -0.55, "r²SCAN+rVV10": -0.74, "optB88-vdW": -0.64, "RPBE": 0.34, "range": "1.08 eV, 190% of their mean size (0.19 eV without RPBE)", "signs": "differ, but only by RPBE's"}, "formation_energy_eV": {"reaction": "4 CH4(g) → CH3CH2CH2CH3* + 3 H2(g)", "rev-vdW-DF2": 1.41, "r²SCAN+rVV10": 1.48, "optB88-vdW": 1.31, "RPBE": 2.72, "range": "1.41 eV, 82% of their mean size (0.17 eV without RPBE)", "signs": "agree"}, "desorption": {"about": "Whole, by detailed balance with an ideal gas, assuming that every collision sticks with no barrier, on 15 sites a nm². It may react sooner. The adsorbate's atoms vibrate harmonically on a rigid slab, with imaginary modes and those under 50 cm⁻¹ raised to that, which understates the entropy of what is loosely bound.", "°C": [200, 300, 400], "rev-vdW-DF2_zero_point_change_on_adsorbing_eV": -0.06, "free_energy_of_adsorption_at_10_Pa_eV": {"rev-vdW-DF2": [0.54, 0.77, 0.99], "r²SCAN+rVV10": [0.35, 0.58, 0.81], "optB88-vdW": [0.44, 0.67, 0.9]}, "log10_rate_constant_per_s": {"rev-vdW-DF2": [9.8, 10.7, 11.4], "r²SCAN+rVV10": [7.8, 9.1, 10.0], "optB88-vdW": [8.8, 9.9, 10.7], "range": [2.0, 1.6, 1.4]}, "unbound_at_this_structure_or_too_weakly_bound_for_a_rate_in": ["RPBE"]}, "in_rev-vdW-DF2": {"bonded": "no bond to the slab", "bonds_to_the_slab_Å": "none, and the nearest contact is 2.25 Å", "own_bonds_Å": {"C1–C5": 1.52, "C5–C8": 1.52, "C8–C11": 1.52}, "bader_charge_e": -0.01, "bader_charges_e": {"C1": 0.01, "C5": 0.04, "C8": 0.04, "C11": 0.01}, "work_function_eV": {"clean": 5.37, "with_it": 4.87}, "largest_move_of_a_slab_atom_Å": 0.02, "wavenumbers_cm-1": "15 21 44 86 88 113 160 215 247 272 419 678 761 822 912 947 1002 1048 1129 1130 1209 1228 1269 1324 1348 1350 1372 1393 1424 1426 1430 1434 2629 2649 2840 2852 2926 2931 2960 2962 2999 2999", "poses_and_their_eV_above_it_on_the_structures_mesh": [["no bond to the slab", 0.0], ["no bond to the slab", 0.04]], "structure_Å": "C1 0.00 0.00 3.27; H2 1.03 0.39 3.22; H3 -0.56 0.45 2.42; H4 -0.47 0.37 4.19; C5 -0.04 -1.52 3.20; H6 0.49 -1.87 2.26; H7 0.55 -1.96 4.02; C8 -1.44 -2.11 3.20; H9 -2.03 -1.66 4.02; H10 -1.97 -1.78 2.26; C11 -1.47 -3.63 3.29; H12 -0.91 -4.08 2.46; H13 -2.50 -4.02 3.25; H14 -1.01 -3.98 4.23"}, "run_times": ["a search for a fragment's poses with the learned potential PET-MAD (94 atoms): 826 s on 16 vCPUs (AMD EPYC).", "relaxations with a learned potential, and not DFT (94 atoms): 25 s on one shared H100.", "rev-vdW-DF2 relaxation of a slab, 6 runs (80 to 94 atoms): 67 to 741 s each on 16 vCPUs (AMD EPYC, Intel Xeon).", "rev-vdW-DF2 single point on a slab, with a search for lower electronic states, 3 runs (80 to 94 atoms): 36 to 588 s each on 16 vCPUs (AMD EPYC).", "r²SCAN+rVV10 single point on a slab, with a search for lower electronic states, 2 runs (80 to 94 atoms): 157 to 293 s each on 16 vCPUs (AMD EPYC).", "optB88-vdW single point on a slab, with a search for lower electronic states, 2 runs (80 to 94 atoms): 106 to 129 s each on 16 vCPUs (AMD EPYC, Intel Xeon).", "RPBE single point on a slab, with a search for lower electronic states, 2 runs (80 to 94 atoms): 58 to 153 s each on 16 vCPUs (AMD EPYC, Intel Xeon).", "rev-vdW-DF2 force constants of an adsorbate by finite differences in the DFT code, 3 runs (94 atoms): 627 to 967 s each on 16 vCPUs (AMD EPYC, Intel Xeon)."]}